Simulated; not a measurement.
{"step": "AlH(CH3)Cl* → Al(CH3)Cl* + H*", "face": "Ni₂Al₃(10-11)", "about": "Part of a network of reactions for the thermal atomic layer deposition of Ni2Al3 on itself. The slab was cut from the crystal at rev-vdW-DF2's lattice (a = 4.023, c = 4.895 Å), and is 8.5 Å thick, with its lowest 56% of atoms held and Al outermost. In rev-vdW-DF2 it had the lowest surface energy of 27 endings of 9 low-index faces that aren't polar, each in its smallest cell, at chemical potentials midway between those of the film's equilibria with its two neighbouring solids. In rev-vdW-DF2's tests of this slab with Cl, CO and an adatom, a finer k-mesh than the energies' moved an energy of adsorption by up to 0.01 eV (0.9%), a wider cell (where the site was the same) by 0.01 eV (0.9%), and more held layers by 0.04 eV (2.9%), where the percentages are of those energies' mean size.", "method": "Plane-wave PAW DFT in our DFT code. rev-vdW-DF2 made the structures and vibrations, from starts that learned potentials proposed, and r²SCAN+rVV10, optB88-vdW and RPBE are single points on those structures. optB88-vdW is close kin to rev-vdW-DF2, so their agreement shows little, and RPBE has no dispersion, so it binds large fragments too weakly. A star marks what is adsorbed. Each fragment is alone in its cell on a clean face, where a film that grows is crowded and rough. Energies are electronic, with no zero-point energy unless they say so. The slab is Al60Ni30, with its lowest 50 atoms held, in a cell of 1.21 nm² by 27.5 Å, with a dipole correction. Its k-mesh is 2×2 shifted for structures and 3×3 for energies, which are extrapolated from a Gaussian smearing of 0.2 eV. Each energy had a search for lower electronic states. rev-vdW-DF2's also tested for a magnet, and the other methods have spin only where it found one. Wavenumbers are with the slab held still, so by the reduced mass the stretch of a bond to one of its atoms is too low, by up to about half where that atom is much the lighter. Reactants and products are each at their lowest found, and apart, from runs that aren't among those timed here. Free molecules and solids were relaxed in rev-vdW-DF2 too, in cells and meshes of their own, and each method has one cutoff for them and the slab. Atoms count as bonded within 1.22 times the sum of their covalent radii plus 0.1 Å, and hollows of different stacking aren't told apart.", "search": "The learned potential PET-MAD began 18 scans and 40 guesses with the bonds half made, and refined the lowest, which it also tried at 24 other places. Another learned potential climbed from 32 copies of the lowest tops. DFT tried 3 of the lowest paths, and a lower one may exist. Moves between sites and conformers are taken to be faster than the step. One calculator jumped between all these structures, which is the likely cause of any warning on its trajectory's energy.", "known_errors": ["Against 15 barriers of small molecules on Ru, Rh, Ir and NiAl, derived from measurements (three are those of functionals that match molecular beams, one of them RPBE), the mean absolute error was 0.41 eV (46% of the mean size) in rev-vdW-DF2, 0.50 (55%) in r²SCAN+rVV10, 0.35 (39%) in optB88-vdW and 0.16 (18%) in RPBE. On average rev-vdW-DF2 put the 7 from the gas 0.56 eV (77%) too low, the 5 splittings on the surface 0.29 eV (31%) too low and the 3 recombinations 0.28 eV (22%) too high. In rev-vdW-DF2, 29 differences between them of over 0.2 eV (0.87 on average) were 58% off, and 86% had the right sign. So rev-vdW-DF2 missed our pass mark (0.2 eV and 25%, with differences under 50% off and 85% right in sign). RPBE met it. Trends between faces are barely tested. No measured case had a halogen, a precursor or a large ligand, or was on Mo or a silicide.", "In all 26 whole reactions that were checked against tabulated enthalpies (of metal halides, carbonyls and RuO₄), all four methods put the way from the gaseous precursor to the film too far uphill, by a mean 1.6 to 1.9 eV a molecule (47% to 57% of the mean size). Their spread doesn't show this error, and how it's shared among the steps is unknown.", "A random 162 steps were searched again on PET-MAD alone, about three times as hard and from another seed. In rev-vdW-DF2 its top was over 0.1 eV lower (about 14% of a typical barrier) in 24, and that much higher in 11. Only 10 of the lower ones were converged saddles that lead to the products, and those were at most 0.5 eV lower.", "As a test of the program alone, VASP made r²SCAN+rVV10 single points on the same structures for 1099 steps of smaller fragments without spin. Its barriers differed from our DFT code's by a mean 0.004 eV (0.6% of their mean size), and by at most 0.03."], "outcome": "The top is a saddle that was converged on DFT's forces, with a negative curvature along its mode. DFT relaxations from its two sides gave the structures before and after it. Those could stop at 0.05 eV/Å, so either may be a shelf and no true minimum.", "top_above_the_reactants_eV": {"rev-vdW-DF2": 0.44, "r²SCAN+rVV10": 0.53, "optB88-vdW": 0.44, "RPBE": 0.43, "range": "0.10 eV, 22% of their mean size (0.09 eV without RPBE)"}, "top_above_the_free_molecule_eV": {"rev-vdW-DF2": -1.85, "r²SCAN+rVV10": -1.92, "optB88-vdW": -1.91, "RPBE": -1.3, "range": "0.62 eV, 36% of their mean size (0.07 eV without RPBE)", "signs": "agree"}, "reaction_energy_eV": {"rev-vdW-DF2": 0.25, "r²SCAN+rVV10": 0.28, "optB88-vdW": 0.26, "RPBE": 0.22, "range": "0.06 eV, 24% of their mean size (0.03 eV without RPBE)", "signs": "agree"}, "rates": {"about": "By transition-state theory, at kT/h over the highest in free energy of the top and the two sides, with no tunnelling, diffusion or count of equivalent paths. Where two fragments meet, a constant is per site, and is to be multiplied by both coverages. The adsorbate's atoms vibrate harmonically on a rigid slab, with imaginary modes and those under 50 cm⁻¹ raised to that, which understates the entropy of what is loosely bound.", "°C": [200, 300, 400], "forward": {"rev-vdW-DF2_zero_point_change_to_the_top_eV": -0.03, "rev-vdW-DF2_prefactor_over_the_top_at_300_°C_per_s": "8.2e+12", "log10_rate_constant_per_s": {"rev-vdW-DF2": [8.5, 9.3, 9.9], "r²SCAN+rVV10": [7.6, 8.6, 9.3], "optB88-vdW": [8.6, 9.4, 9.9], "RPBE": [8.7, 9.4, 10.0], "range": [1.1, 0.8, 0.7], "range_without_RPBE": [1.0, 0.8, 0.6]}}, "backward": {"rev-vdW-DF2_zero_point_change_to_the_top_eV": -0.01, "rev-vdW-DF2_prefactor_over_the_top_at_300_°C_per_s": "2.8e+12", "log10_rate_constant_per_s": {"rev-vdW-DF2": [10.5, 10.9, 11.1], "r²SCAN+rVV10": [9.9, 10.3, 10.7], "optB88-vdW": [10.6, 10.9, 11.2], "RPBE": [10.3, 10.7, 10.9], "range": [0.7, 0.6, 0.5], "range_without_RPBE": [0.7, 0.6, 0.5]}}, "from_the_gas": {"about": "Of an ideal gas that is trapped at every collision, and then either leaves or takes this step, on 15 sites a nm².", "collisions_per_site_and_s_at_10_Pa": [9100.0, 8300.0, 7600.0], "log10_chance_per_collision": {"rev-vdW-DF2": [0.0, 0.0, 0.0], "r²SCAN+rVV10": [0.0, 0.0, 0.0], "optB88-vdW": [0.0, 0.0, 0.0], "RPBE": [0.0, 0.0, 0.0], "range": [0.0, 0.0, 0.0], "range_without_RPBE": [0.0, 0.0, 0.0]}}}, "in_rev-vdW-DF2": {"apart": {"AlH(CH3)Cl*": "Al to 2 Al; Cl to 1 Al; H to 1 Al", "Al(CH3)Cl*": "Al to 2 Al; Cl to 1 Al", "H*": "H to 1 Al"}, "along_the_path": {"before": {"eV_against_the_top_on_the_structures_mesh": -0.44, "parting_Al1–H7_Å": 1.81, "bonded": "Al to 2 Al; Cl to 1 Al; H to 1 Al"}, "top": {"eV_against_the_top_on_the_structures_mesh": 0.0, "parting_Al1–H7_Å": 3.22, "bonded": "Al to 1 Al; Cl to 1 Al; H to 1 Al"}, "after": {"eV_against_the_top_on_the_structures_mesh": -0.09, "parting_Al1–H7_Å": 4.0, "bonded": "Al to 2 Al; Cl to 1 Al; H to 1 Al"}}, "at_the_top": {"bonds_to_the_slab_Å": {"Al1–Al(s)": [2.5], "Cl6–Al(s)": [2.41], "H7–Al(s)": [1.62]}, "own_bonds_Å": {"Al1–C2": 1.96, "C2–H3": 1.1, "C2–H4": 1.1, "C2–H5": 1.1, "Al1–Cl6": 2.33}, "bader_charge_e": -1.37, "bader_charges_e": {"Al1": 0.95, "C2": -0.73, "H3": 0.01, "H4": 0.01, "H5": 0.01, "Cl6": -0.89, "H7": -0.73}, "work_function_eV": {"clean": 3.87, "with_it": 4.07}, "largest_move_of_a_slab_atom_Å": 0.49, "wavenumbers_cm-1": "47i 58 68 77 97 116 173 221 303 435 452 607 632 657 1169 1394 1398 1670 2934 3008 3021", "structure_Å": "Al1 0.00 0.00 2.44; C2 0.17 0.66 4.27; H3 0.27 1.75 4.29; H4 1.04 0.22 4.79; H5 -0.73 0.39 4.85; Cl6 0.27 -2.31 2.51; H7 -3.16 -0.28 1.92; Al(s) -0.51 0.39 0.02; Al(s) 0.01 -2.61 0.13; Al(s) -3.30 -0.46 0.31"}}, "notes": ["No barrier was sought between the gas and its adsorbed state."], "run_times": ["a search for a fragment's poses with the learned potential PET-MAD (97 atoms): 391 s on 16 vCPUs (AMD EPYC).", "a search for a step's saddles with the learned potential PET-MAD (97 atoms): 1,165 s on 16 vCPUs (AMD EPYC).", "rev-vdW-DF2 search for a saddle and its ends in our DFT code, with the learned potential PET-MAD choosing the steps, 2 runs (97 atoms): 1,006 to 1,059 s each on 16 vCPUs (Intel Xeon).", "rev-vdW-DF2 relaxation of a slab in our DFT code (90 atoms): 31 s on 16 vCPUs (AMD EPYC).", "rev-vdW-DF2 single point on a slab in our DFT code, with a search for lower electronic states, 3 runs (90 to 97 atoms): 22 to 587 s each on 16 vCPUs (AMD EPYC, Intel Xeon).", "r²SCAN+rVV10 single point on a slab in our DFT code, with a search for lower electronic states, 2 runs (90 to 97 atoms): 209 to 216 s each on 16 vCPUs (Intel Xeon).", "optB88-vdW single point on a slab in our DFT code, with a search for lower electronic states, 2 runs (90 to 97 atoms): 54 to 123 s each on 16 vCPUs (AMD EPYC, Intel Xeon).", "RPBE single point on a slab in our DFT code, with a search for lower electronic states, 2 runs (90 to 97 atoms): 43 to 205 s each on 16 vCPUs (AMD EPYC, Intel Xeon).", "searches for saddles and their ends with a learned potential, and not DFT (97 atoms): 18 s on one shared H100.", "rev-vdW-DF2 force constants of an adsorbate by finite differences in our DFT code, 2 runs (97 atoms): 284 to 845 s each on 16 vCPUs (AMD EPYC, Intel Xeon)."]}